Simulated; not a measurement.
{"material": "amorphous SiO₂/largely crystalline HfO₂ with an oxide layer of 75% Nb and 25% Ac", "family": "dipole layers between amorphous silica and largely crystalline hafnia", "design": {"dopant": "Ac", "codopant": "Nb", "share": 75}, "added_cations_1e14_per_cm2": {"Ac": 1.81, "Nb": 5.44}, "method": "Learned potentials made this structure. NEP89 quenched the two films, and PET-MAD relaxed them, and then, with every mass set to 25 u, melted the middle of the stack at 5000 K, held it at 3200 K for 4.5 ps, cooled it to 1400 K in 9 ps and then to 100 K, and relaxed it. r²SCAN at 500 eV (PAW, Γ point, dipole correction) then relaxed it for up to 12 steps, towards 0.12 eV/Å. Atoms tagged 0 stayed where the potentials put them, and those tagged 2 moved as one body. The undoped stacks' and crystalline oxides' values were calculated beforehand in the DFT code, with the same PAW files. A threshold shift is the vacuum step of a blank, which is the same stack with a layer of HfO₂, less this stack's.", "check_against_measurements": "This method missed its check: for six elements, differences between mean shifts were 0.32 V off, where 0.25 was allowed and predicting no change gives 0.44. That supports a large change's direction, and not its size. The other quantities are unchecked. No measured shift was compared for Ac. No measured shift was compared for Nb.", "limits": "There is no silicon channel, gate metal or fixed charge, and the layer was put at the interface by hand. The potentials have no explicit long-range electrostatics. PET-MAD's energies favour large dipoles more than r²SCAN's do, so it probably exaggerates differences between layers. The slab's free faces can set its gap. The melt's height is fixed by an assumed volume for each oxide, which the added thickness mostly repeats.", "note": "This is one small glass. Its step scatters from glass to glass by 0.6 to 1.2 V, depending on the layer, so only the mean of many is a prediction. A state's shares are as the DFT code divides it among the atoms, and another division would give other shares.", "zero_of_the_shifts": "The blank only adds HfO₂ to HfO₂, which should shift nothing, yet its vacuum step lies 0.26 ± 0.05 V from that of the stack with no layer, for an unknown cause. So the zero of these shifts is unsure by about that much, and those from the blank were mostly more negative than the measured ones. This layer's mean shift is negative from the blank and positive from the stack with no layer, so the calculation doesn't show which way it moves a threshold.", "threshold_shift_of_all_cells_V": {"mean": -0.181, "standard_error": 0.074, "cells": 128, "mean_from_the_stack_with_no_layer": 0.084}, "r2SCAN": {"vacuum_step_hafnia_less_silica_eV": -1.515, "slab_gap_eV": 3.254, "highest_filled_state_shares": {"O": 0.95, "Si": 0.02, "Hf": 0.01, "Ac": 0.01, "Nb": 0.01}, "lowest_empty_state_shares": {"O": 0.33, "Si": 0.01, "Hf": 0.02, "Ac": 0.01, "Nb": 0.63}, "threshold_shift_V": 0.344, "largest_force_left_eV_per_angstrom": 0.083, "dopants": {"Ac": {"effective_coordination_number": 5.11, "oxygen_bond_angstrom": 2.492, "share_of_its_oxygens_on_Si": 0.17, "share_of_its_oxygens_on_Hf": 0.5}, "Nb": {"effective_coordination_number": 4.63, "oxygen_bond_angstrom": 1.918, "share_of_its_oxygens_on_Si": 0.32, "share_of_its_oxygens_on_Hf": 0.44}}, "Si_O_Si_bridges": 42, "oxygens_on_one_Si": 12, "O_O_bonds": 0}, "structure_from_the_learned_potentials": {"cell_angstrom": [10.5, 10.5, 30.0], "elements": "O O O O O Si Si O O O O O O O Si O O Si O O O Si Si Si Si O O Si O O O Si O Si O O O O O O O Si O O O Si O Si O O Si Si O O Si O Si O O Si Si O O O Si O Si O O Si O Si Hf Hf Hf Hf Hf O O O O Hf O O Hf O Hf Hf Hf O O O O Hf O Hf O O O O O O O O O O O O O O O Hf Hf O Hf O Hf O O O Hf O Hf O O O O Hf O Hf O Hf Hf Hf O O O O O O O O O Hf O O Ac O Nb Nb O O O O O O O Nb O O O O O Nb O Nb Nb O O Ac", "tags": "11101111001111100001111010001011000001101101100001000001001011000110000121212121212221212211122211122221221121121221221211112211111121221221221111111111111111111111111111", "positions_angstrom": [[5.56, 6.934, 13.615], [5.163, 8.579, 11.48], [1.76, 2.201, 11.326], [6.349, 4.383, 5.877], [6.738, 8.99, 9.363], [4.727, 8.168, 12.985], [2.957, 3.199, 10.803], [7.582, 7.764, 11.64], [3.03, 7.819, 6.229], [0.044, 4.913, 8.607], [10.395, 0.244, 10.176], [9.852, 3.84, 12.658], [6.134, 2.356, 10.384], [7.604, 4.909, 11.578], [5.106, 0.582, 14.17], [4.617, 9.996, 6.398], [5.6, 1.878, 5.883], [1.66, 4.864, 8.664], [2.139, 3.711, 7.631], [2.224, 4.478, 10.107], [9.587, 6.186, 10.927], [8.645, 3.634, 11.584], [2.394, 8.741, 9.57], [7.954, 4.515, 6.141], [7.916, 6.345, 10.878], [3.749, 8.804, 8.578], [10.024, 2.492, 7.563], [2.183, 3.877, 6.01], [3.666, 2.198, 9.749], [4.959, 3.397, 7.956], [0.197, 8.187, 12.392], [0.033, 2.796, 13.753], [3.728, 3.622, 5.58], [8.817, 10.15, 6.277], [9.662, 0.844, 5.546], [1.021, 2.878, 5.415], [1.15, 9.013, 8.576], [7.077, 10.46, 11.425], [6.931, 6.448, 9.554], [2.187, 6.271, 8.068], [0.308, 5.203, 16.611], [6.609, 1.502, 11.683], [5.723, 0.973, 8.356], [9.606, 8.357, 9.949], [1.468, 0.635, 16.174], [6.803, 7.678, 8.428], [1.872, 5.429, 5.602], [10.202, 9.527, 9.06], [5.679, 7.827, 7.259], [6.337, 0.695, 15.223], [5.149, 3.364, 6.329], [10.038, 2.383, 5.935], [9.385, 9.998, 7.778], [8.171, 4.303, 7.756], [5.798, 0.552, 6.774], [5.455, 1.399, 12.818], [9.48, 3.697, 8.505], [8.848, 3.365, 5.395], [10.452, 1.323, 12.998], [4.233, 8.568, 7.064], [0.083, 7.477, 10.933], [9.122, 3.292, 10.044], [7.244, 10.468, 6.394], [8.555, 5.945, 5.624], [9.135, 7.288, 6.344], [3.852, 3.761, 11.969], [5.138, 2.262, 9.113], [8.223, 7.359, 7.703], [0.26, 7.228, 6.522], [1.817, 6.752, 6.557], [8.934, 8.699, 5.542], [6.669, 8.965, 10.984], [0.9, 1.24, 24.169], [4.571, 4.797, 20.471], [3.495, 2.99, 23.084], [9.664, 8.182, 20.483], [8.743, 6.49, 23.061], [5.276, 1.834, 17.478], [2.378, 4.739, 22.788], [6.411, 5.278, 20.045], [7.623, 4.741, 22.776], [5.537, 3.78, 17.049], [4.866, 2.994, 24.557], [7.308, 9.984, 24.594], [6.16, 1.239, 24.18], [9.421, 1.54, 18.346], [3.496, 6.492, 23.081], [9.776, 3.173, 17.12], [8.741, 9.99, 23.06], [2.052, 2.988, 24.605], [4.569, 8.477, 18.788], [9.014, 6.29, 20.865], [4.229, 4.515, 18.499], [6.16, 4.74, 24.177], [10.11, 2.99, 24.536], [0.904, 4.738, 24.171], [1.838, 10.073, 13.23], [9.71, 2.875, 15.173], [3.618, 3.01, 20.937], [4.905, 1.246, 22.599], [4.905, 8.24, 22.597], [7.309, 6.49, 24.592], [2.051, 6.49, 24.598], [3.511, 10.108, 20.686], [7.624, 8.24, 22.773], [10.152, 1.244, 22.579], [9.261, 4.548, 18.713], [8.873, 3.061, 20.949], [10.153, 8.244, 22.581], [8.465, 6.161, 14.816], [5.567, 4.59, 15.195], [6.162, 8.238, 24.176], [7.865, 5.965, 18.917], [7.308, 2.991, 24.594], [0.904, 8.241, 24.168], [3.613, 6.495, 20.877], [3.493, 9.993, 23.08], [4.864, 9.993, 24.552], [8.849, 7.757, 18.676], [2.05, 9.991, 24.601], [9.685, 1.302, 20.346], [8.853, 10.01, 20.89], [2.359, 1.406, 20.422], [3.117, 1.318, 18.614], [10.111, 6.491, 24.535], [4.864, 6.492, 24.557], [3.973, 10.162, 16.907], [2.9, 8.216, 20.069], [0.998, 7.804, 20.293], [6.498, 6.324, 15.286], [3.495, 3.461, 16.337], [2.248, 4.672, 17.66], [8.741, 2.991, 23.061], [10.376, 4.497, 20.484], [2.377, 1.242, 22.786], [10.152, 4.738, 22.583], [1.261, 2.908, 17.422], [2.379, 8.244, 22.788], [4.903, 4.745, 22.598], [0.815, 2.68, 20.523], [10.108, 9.996, 24.534], [7.624, 1.24, 22.783], [6.85, 5.518, 17.258], [4.794, 0.0, 18.666], [1.649, 7.44, 10.391], [1.135, 6.183, 13.919], [0.114, 9.705, 17.437], [2.628, 8.561, 15.384], [1.618, 8.358, 13.771], [1.068, 0.544, 11.639], [2.183, 8.369, 18.156], [1.477, 5.065, 19.427], [8.715, 10.495, 16.265], [7.865, 2.352, 12.202], [3.186, 7.589, 12.961], [4.862, 9.513, 13.873], [5.436, 7.688, 16.277], [3.672, 8.043, 16.868], [3.821, 1.318, 14.828], [2.423, 9.918, 10.685], [7.564, 2.873, 16.943], [0.098, 8.092, 15.382], [3.051, 6.243, 16.627], [10.291, 6.279, 15.166], [6.768, 10.465, 18.376], [7.295, 0.952, 16.833], [2.984, 1.515, 16.549], [0.825, 0.153, 19.883], [1.525, 3.266, 14.076], [3.294, 4.713, 13.95]]}, "structure_after_r2SCAN": {"cell_angstrom": [10.5, 10.5, 30.0], "elements": "O O O O O Si Si O O O O O O O Si O O Si O O O Si Si Si Si O O Si O O O Si O Si O O O O O O O Si O O O Si O Si O O Si Si O O Si O Si O O Si Si O O O Si O Si O O Si O Si Hf Hf Hf Hf Hf O O O O Hf O O Hf O Hf Hf Hf O O O O Hf O Hf O O O O O O O O O O O O O O O Hf Hf O Hf O Hf O O O Hf O Hf O O O O Hf O Hf O Hf Hf Hf O O O O O O O O O Hf O O Ac O Nb Nb O O O O O O O Nb O O O O O Nb O Nb Nb O O Ac", "tags": "11101111001111100001111010001011000001101101100001000001001011000110000121212121212221212211122211122221221121121221221211112211111121221221221111111111111111111111111111", "positions_angstrom": [[5.502, 6.938, 13.61], [5.163, 8.58, 11.462], [1.745, 2.17, 11.311], [6.349, 4.383, 5.877], [6.743, 8.993, 9.355], [4.692, 8.178, 12.959], [2.942, 3.163, 10.784], [7.588, 7.776, 11.635], [3.03, 7.819, 6.229], [0.044, 4.913, 8.607], [10.374, 0.233, 10.176], [9.824, 3.856, 12.65], [6.12, 2.359, 10.373], [7.585, 4.917, 11.571], [5.077, 0.579, 14.141], [4.617, 9.996, 6.398], [5.6, 1.878, 5.883], [1.66, 4.864, 8.664], [2.139, 3.711, 7.631], [2.214, 4.454, 10.101], [9.581, 6.193, 10.947], [8.621, 3.639, 11.577], [2.391, 8.737, 9.571], [7.954, 4.515, 6.141], [7.911, 6.351, 10.878], [3.749, 8.804, 8.578], [10.024, 2.492, 7.563], [2.183, 3.877, 6.01], [3.643, 2.168, 9.715], [4.959, 3.397, 7.956], [0.184, 8.268, 12.334], [0.0, 2.805, 13.742], [3.728, 3.622, 5.58], [8.817, 10.15, 6.277], [9.662, 0.844, 5.546], [1.021, 2.878, 5.415], [1.15, 9.013, 8.576], [7.085, 10.466, 11.409], [6.925, 6.452, 9.554], [2.187, 6.271, 8.068], [0.251, 5.226, 16.571], [6.595, 1.502, 11.667], [5.723, 0.973, 8.356], [9.599, 8.331, 9.906], [1.438, 0.646, 16.141], [6.803, 7.678, 8.428], [1.872, 5.429, 5.602], [10.202, 9.527, 9.06], [5.679, 7.827, 7.259], [6.314, 0.682, 15.178], [5.149, 3.364, 6.329], [10.038, 2.383, 5.935], [9.385, 9.998, 7.778], [8.171, 4.303, 7.756], [5.798, 0.552, 6.774], [5.427, 1.373, 12.779], [9.48, 3.697, 8.505], [8.848, 3.365, 5.395], [10.424, 1.329, 12.997], [4.233, 8.568, 7.064], [0.075, 7.484, 10.912], [9.111, 3.293, 10.041], [7.244, 10.468, 6.394], [8.555, 5.945, 5.624], [9.135, 7.288, 6.344], [3.864, 3.714, 11.931], [5.124, 2.257, 9.107], [8.223, 7.359, 7.703], [0.26, 7.228, 6.522], [1.817, 6.752, 6.557], [8.934, 8.699, 5.542], [6.672, 8.972, 10.976], [0.792, 1.214, 24.13], [4.473, 4.775, 20.438], [3.387, 2.965, 23.045], [9.56, 8.178, 20.45], [8.635, 6.465, 23.022], [5.208, 1.828, 17.41], [2.27, 4.713, 22.749], [6.309, 5.286, 20.032], [7.516, 4.716, 22.737], [5.474, 3.781, 17.008], [4.758, 2.969, 24.518], [7.2, 9.959, 24.555], [6.052, 1.213, 24.141], [9.313, 1.563, 18.292], [3.388, 6.466, 23.042], [9.712, 3.203, 17.092], [8.633, 9.964, 23.021], [1.944, 2.962, 24.566], [4.499, 8.486, 18.78], [8.93, 6.274, 20.834], [4.155, 4.497, 18.474], [6.052, 4.714, 24.138], [10.002, 2.964, 24.497], [0.796, 4.712, 24.132], [1.823, 10.093, 13.251], [9.65, 2.904, 15.145], [3.512, 2.986, 20.904], [4.797, 1.221, 22.56], [4.798, 8.215, 22.558], [7.201, 6.465, 24.553], [1.943, 6.465, 24.558], [3.349, 10.078, 20.714], [7.516, 8.214, 22.734], [10.044, 1.218, 22.54], [9.176, 4.557, 18.679], [8.773, 3.043, 20.906], [10.045, 8.218, 22.542], [8.404, 6.167, 14.793], [5.521, 4.599, 15.171], [6.054, 8.212, 24.137], [7.771, 5.963, 18.905], [7.2, 2.966, 24.555], [0.796, 8.216, 24.129], [3.503, 6.462, 20.844], [3.385, 9.968, 23.041], [4.756, 9.968, 24.513], [8.734, 7.755, 18.654], [1.942, 9.965, 24.562], [9.581, 1.288, 20.275], [8.752, 10.004, 20.864], [2.261, 1.383, 20.369], [3.075, 1.304, 18.585], [10.003, 6.466, 24.496], [4.756, 6.466, 24.518], [3.943, 10.144, 16.866], [2.822, 8.198, 20.044], [0.895, 7.851, 20.224], [6.453, 6.323, 15.275], [3.436, 3.468, 16.309], [2.186, 4.672, 17.626], [8.634, 2.965, 23.022], [10.287, 4.478, 20.445], [2.269, 1.217, 22.747], [10.045, 4.713, 22.544], [1.185, 2.921, 17.411], [2.272, 8.218, 22.748], [4.795, 4.719, 22.559], [0.71, 2.66, 20.489], [10.0, 9.97, 24.495], [7.516, 1.214, 22.743], [6.766, 5.519, 17.246], [4.757, 0.004, 18.607], [1.643, 7.423, 10.375], [1.092, 6.196, 13.822], [0.084, 9.643, 17.371], [2.563, 8.544, 15.375], [1.582, 8.363, 13.75], [1.038, 0.521, 11.652], [2.144, 8.316, 18.124], [1.397, 5.054, 19.395], [8.667, 10.494, 16.232], [7.839, 2.36, 12.199], [3.147, 7.624, 12.908], [4.81, 9.512, 13.858], [5.417, 7.705, 16.281], [3.642, 8.032, 16.848], [3.797, 1.321, 14.797], [2.41, 9.905, 10.697], [7.493, 2.894, 16.89], [0.037, 8.046, 15.31], [3.031, 6.229, 16.583], [10.245, 6.234, 15.076], [6.719, 10.487, 18.336], [7.263, 0.966, 16.791], [2.951, 1.524, 16.507], [0.716, 0.153, 19.791], [1.486, 3.269, 14.077], [3.292, 4.734, 13.892]]}, "run_times": ["melt and quench of 2 cells with the learned potential PET-MAD, 64 runs (170 atoms): 3,037 to 6,193 s each on 4 vCPUs (AMD EPYC, Intel Xeon).", "r²SCAN relaxation, 128 runs (170 atoms): 350 to 2,711 s each on 16 vCPUs (AMD EPYC, Intel Xeon).", "HSE06 single point, 4 runs (170 atoms): 1,071 to 3,193 s each on 16 vCPUs (AMD EPYC, Intel Xeon)."]}